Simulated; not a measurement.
{"formula": "In2O(PO4)", "space_group": "P-1", "property": "doping limits", "method": {"name": "r²SCAN supercells of the charged native defects, at one k-point, corrected for their size, and set against HSE06's band edges", "program": "VASP 6.6.1, with our DFT code for the band edges and the permittivity, and pydefect 0.10.1 for the correction", "known_error": "Where two crystals' limits differed by 0.75 eV or more, the one with the lower value had reached the higher measured carrier density in 26 of 26 p-type pairs, mostly against three oxides, and 36 of 47 n-type ones, and in wide gaps the limits can be too hopeful by 0.7 eV or more."}, "notes": ["A limit is the Fermi level at which the first of these native defects costs nothing, and says nothing of whether a dopant dissolves or is shallow.", "The remaining notes are on the crystal's structure and ground state.", "The gap in r²SCAN is typically 20 to 30% too narrow, by our tests."], "caution": "Some of these results are doubtful; see the notes after them.", "values": {"host_band_gap_eV": 3.35, "p_type_limit_above_valence_band_eV": 1.11, "n_type_limit_below_conduction_band_eV": -0.05, "growth_for_these_limits": "the best for each doping"}, "structure": {"cell": {"a": 5.259, "b": 6.368, "c": 6.832, "alpha": 107.64, "beta": 109.26, "gamma": 95.76}, "sites": [["In", "2i", 0.0693, 0.2878, 0.0127], ["In", "2i", 0.3332, 0.8689, 0.7297], ["P", "2i", 0.334, 0.3195, 0.6042], ["O", "2i", 0.1014, 0.3064, 0.3896], ["O", "2i", 0.2085, 0.1752, 0.7112], ["O", "2i", 0.2559, 0.9865, 0.0359], ["O", "2i", 0.4216, 0.7674, 0.4375], ["O", "2i", 0.4434, 0.5639, 0.7749]], "relaxed_in": "r²SCAN", "starting_structure": "a measured one from the Crystallography Open Database"}, "ground_state": {"method": "r²SCAN", "program": "our DFT code", "energy_above_hull_meV_per_atom": 0, "magnetic_order": "none"}, "notes_on_the_results": {"notes": ["The limits are from vacancies of In, P and O; the vacancies of whole In₂ and PO₄ groups; interstitial In, P and O; the antisites In on P, In on O, P on In, P on O, O on In and O on P. Of the sites of O, only three were calculated. Net charges are in brackets, with any spin. The elements' usual charges are no guide here, so each is taken with its electrons paired at growing charges of both signs, up to one that is too great for it, and beyond 4 only as far as its ions' full charges lead. Unpaired electrons are tried where one of those states has a level for them. A listed state needn't be the defect's stable one anywhere in the gap, and at a high charge may include carriers that the host traps beside it. A defect that rebuilds its bonds in a way that wasn't calculated may cost less, which would make a limit too hopeful. No group was calculated as an interstitial. The supercell has 80 atoms, and its images lie 10.5 Å apart. There, at one mean-value k-point, away from Γ, VASP relaxed 273 defect structures with PBEsol, and then, with r²SCAN, each defect's best at each charge that it held. A relaxation stops, often at its first step in the second functional, once it is predicted to gain under 4 meV more in the first or 8 meV in the second, and that gain is counted. One that runs out of steps may have up to 50 meV left. The size correction (after Kumagai and Oba) uses a static permittivity of 11.3 to 13.2 by axis.", "Aligned by the mean electrostatic potential, HSE06's valence-band top lies 0.39 eV below r²SCAN's, and its conduction-band bottom 0.21 eV above r²SCAN's, whose gap is 2.75 eV with the supercell's settings. The chemical potentials are bounded by the crystal's competing phases, calculated in our DFT code with r²SCAN at 0 K, and by O₂ at 1000 K and 1 bar, with free energies from CODATA and the NIST-JANAF tables. Any lower form of its own formula is ignored.", "p-type limit: 1.11 eV, counted from the valence-band top into the gap. With the Fermi level there, the O vacancy (2+) costs nothing. This is in the growth that favours p-type doping most, with chemical potentials, counted from the elements at 0 K, of −0.52 eV for In, −2.05 eV for P and −2.73 eV for O, in equilibrium with solid In₂O₃ from the Materials Project and solid InPO₄ from the Materials Project.", "In that growth, with the Fermi level at the valence-band top, the formation energies, in the order in which the donors would pin it, are −2.22 eV for the O vacancy (2+), −3.08 eV for the O vacancy (4+), −1.97 eV for In on O (3+), −1.64 eV for the PO₄ vacancy (3+), −2.16 eV for In on O (4+, spin 1/2), −1.58 eV for interstitial In (3+), −2.21 eV for In on O (5+), −1.95 eV for In on O (6+, spin 1/2), −1.44 eV for interstitial P (5+), −0.82 eV for interstitial P (3+), −0.23 eV for the O vacancy (+, spin 1/2), −0.87 eV for P on O (5+), −0.28 eV for P on In (2+), −0.24 eV for interstitial O (2+), −0.75 eV for P on O (7+), −0.20 eV for P on In (4+), −0.05 eV for interstitial In (2+, spin 1/2), 0.02 eV for In on O (2+, spin 1/2), 0.07 eV for P on O (4+, spin 1/2), 0.20 eV for the PO₄ vacancy (2+, spin 1/2), 0.33 eV for P on O (3+), 1.93 eV for interstitial O (5+, spin 1/2), 1.18 eV for the In vacancy (3+), 0.87 eV for interstitial P (2+, spin 1/2), 1.92 eV for interstitial O (4+), 1.39 eV for P on O (2+, spin 1/2), 2.35 eV for In on P (3+, spin 1/2), 4.68 eV for O on In (4+, spin 1/2), 2.68 eV for In on P (2+), 1.56 eV for P on In (+, spin 1/2), 5.02 eV for O on In (3+), 1.87 eV for interstitial In (+), 1.95 eV for the PO₄ vacancy (+), 2.26 eV for In on O (+), 9.96 eV for O on P (4+, spin 1/2), 2.51 eV for the In vacancy (+), 7.62 eV for the P vacancy (3+, spin 1), 5.22 eV for the In₂ vacancy (2+), 2.69 eV for P on O (+), 2.85 eV for interstitial P (+), 5.84 eV for the P vacancy (2+, spin 1/2), 5.86 eV for O on In (2+, spin 1/2), 9.80 eV for O on P (3+), 10.40 eV for O on P (2+, spin 1/2), 6.10 eV for the P vacancy (+), 6.72 eV for O on In (+) and 10.92 eV for O on P (+). Where a defect costs more at a greater charge, by these energies it never takes that charge with the Fermi level in the gap. For In on P (4+) there is only a rough estimate from PBEsol, by which it would pin the Fermi level later. Around the O vacancy (2+), its 4 nearest In (at first 2.12 to 2.26 Å away) move about 0.25 Å outwards.", "n-type limit: −0.05 eV, counted from the conduction-band bottom into the gap, and so inside the band. Only with the Fermi level there would the In vacancy (3−) cost nothing. In a gap this wide, the error in that edge leaves it open whether n-type doping is hindered. This is in the growth that favours n-type doping most, with chemical potentials, counted from the elements at 0 K, of 0.00 eV for In, −0.83 eV for P and −3.19 eV for O, in equilibrium with elemental In and solid In₃(PO₄)₂ from the Materials Project.", "In that growth, with the Fermi level at the conduction-band bottom, the formation energies, in the order in which the acceptors would pin it, are 0.16 eV for the In vacancy (3−), 0.66 eV for the In₂ vacancy (4−), 0.95 eV for the In vacancy (2−, spin 1/2), 1.94 eV for O on In (3−), 3.59 eV for O on In (5−), 4.16 eV for the P vacancy (5−), 2.56 eV for the In₂ vacancy (3−, spin 1/2), 2.64 eV for the PO₄ vacancy (3−), 1.80 eV for In on P (2−), 4.88 eV for the P vacancy (4−, spin 1/2), 2.65 eV for interstitial O (2−), 3.09 eV for the PO₄ vacancy (2−, spin 1/2), 4.78 eV for In on O (3−), 4.99 eV for the P vacancy (3−), 8.60 eV for O on P (5−), 5.51 eV for interstitial In (3−), 1.85 eV for P on O (−), 2.00 eV for the In vacancy (−), 6.09 eV for interstitial P (3−), 4.13 eV for the In₂ vacancy (2−), 4.21 eV for In on O (2−, spin 1/2), 9.27 eV for O on P (4−, spin 1/2), 5.27 eV for interstitial In (2−, spin 1/2), 6.60 eV for the P vacancy (2−, spin 1/2), 3.31 eV for the PO₄ vacancy (−), 3.34 eV for interstitial In (−), 10.20 eV for O on P (3−), 3.49 eV for In on P (−, spin 1/2), 4.02 eV for In on O (−), 4.36 eV for interstitial P (−), 4.83 eV for interstitial O (−, spin 1/2), 11.45 eV for O on P (2−, spin 1/2), 6.52 eV for O on In (−), 7.97 eV for the P vacancy (−) and 11.73 eV for O on P (−). Where a defect costs more at a greater charge, by these energies it never takes that charge with the Fermi level in the gap. Around the In vacancy (3−), its 5 nearest O (at first 2.18 to 2.49 Å away) move by 0.1 to 0.5 Å outwards.", "HSE06 often falls short in a gap this wide. DD-RSH-CAM, a hybrid whose exact exchange follows the crystal's screening in r²SCAN, puts the band edges 4.3 eV apart, by our DFT code and without spin–orbit coupling. In oxides that is often 0.5 eV or more too wide. With its edges in place of HSE06's, the same defects would give a p-type limit of 1.70 eV and an n-type limit of 0.32 eV. In our tests on four oxides and nitrides, published n-type limits lay within about 0.2 eV of DD-RSH-CAM's, and three p-type ones between the two hybrids'.", "The In vacancy (2+), the P vacancy (4+), the O vacancy (3+), the In₂ vacancy (4+), the In₂ vacancy (+), the In₂ vacancy (3+), interstitial P (4+), interstitial O (3+), interstitial O (+), In on P (+), P on In (3+) and P on O (6+) are left out, since each doesn't hold that charge here, and takes electrons from the valence band or from distant atoms. The O vacancy (2−), the O vacancy (−), the In₂ vacancy (6−), the In₂ vacancy (5−), interstitial P (2−), interstitial O (4−), interstitial O (3−), In on P (4−), In on P (3−), P on In (2−), P on In (−), P on O (3−), P on O (2−), O on In (4−), O on P (7−) and O on P (6−) are left out, since each doesn't hold that charge here, and gives electrons to the conduction band or to distant atoms. Whether a defect holds a charge was tested only in PBEsol or r²SCAN, so a state that is left out might be held with the Fermi level between r²SCAN's band edge and HSE06's. The n-type limit lies beyond r²SCAN's own band edge, so such a state could pin the Fermi level sooner. One of the runs for the P vacancy (3+, spin 1) gave no usable energy, so a cheaper form may have been missed. A hole or an electron in a wide orbital that is made of a band's own states is taken to move with that band's edge from r²SCAN to HSE06. The formation energies above include that change, which is 0.42 eV for In on O (3−)."]}, "run_times": {"this_property": ["Our DFT code, r²SCAN single point (16 atoms, 48 k-points): 12 s on 4 vCPUs (AMD EPYC).", "Our DFT code, HSE06 single point with band energies (16 atoms, 48 k-points, bands at 2 k-points): 2.2 min on 16 vCPUs (AMD EPYC).", "Our DFT code, r²SCAN single point with band energies (16 atoms, 120 k-points, bands at 4 k-points): 8 s on 16 vCPUs (AMD EPYC).", "Our DFT code, r²SCAN DFPT Γ-point phonons, permittivity and Born charges with their ground state (16 atoms, 80 k-points, further k-points of its own for the field's response): 50 s on 16 vCPUs (AMD EPYC).", "pydefect, finite-size charge corrections, 356 runs: 2 to 4 s each on 4 vCPUs, summing to 15 min.", "Our DFT code, r²SCAN DFPT permittivity and Born charges with their ground state (16 atoms, 80 k-points, further k-points of its own for the field's response): 23 s on 16 vCPUs (AMD EPYC).", "Our DFT code, RPA@r²SCAN dielectric matrix at one q-point with its ground state (16 atoms, 4 k-points, 837 empty bands, 150 eV screening cutoff): 21 s on 16 vCPUs (AMD EPYC).", "Our DFT code, DD-RSH-CAM single point (16 atoms, 48 k-points): 88 s on 16 vCPUs (AMD EPYC).", "Our DFT code, DD-RSH-CAM's screened stand-in single point with band energies (16 atoms, 48 k-points, bands at 2 k-points): 2.3 min on 16 vCPUs (AMD EPYC).", "Its runs, timed or not, include those on the perfect crystal, and any on an element, but not those behind its hull of competing phases."]}}